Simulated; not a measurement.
{"formula": "K3Ba2AmO6", "space_group": "C2/m", "property": "magnetic ordering temperature, exchange couplings and magnons", "method": {"name": "r²SCAN fit to collinear orders' energies, with a classical Monte Carlo", "program": "The DFT code and UppASD 6.0.2", "known_error": "Our tests had too few crystals with such spins to give its error."}, "notes": ["These values belong to the calculated collinear order, which may well not be the real one, and another order would have others.", "The couplings are from the energies of collinear orders, with the relaxed crystal held. 10 runs were made, in cells of up to 24 atoms. The k-meshes have 18 to 24 points.", "The Curie–Weiss temperature is much rougher than an ordering temperature, and can have the wrong sign where couplings compete.", "With the same couplings, quantum spins S would have mean-field and Curie–Weiss temperatures (S + 1)/S times as large as these classical ones.", "The remaining notes are on the crystal's structure and ground state.", "Nearly all the compounds of Am from which the hull is built are copies of like elements' compounds, so a missing competing phase is likelier than usual.", "A partly filled 5f shell has several states in r²SCAN, and a calculation can end in one that is up to 0.1 eV per atom above the lowest, with another gap and another ranking of the magnetic orders. In our tests against measurement, r²SCAN bound trivalent americium too weakly, by about 0.8 eV for each Am atom, and tetravalent by 0.4. So it can make americium divalent where it really isn't.", "r²SCAN puts the filled 5f levels of americium too high and the empty ones too low, so the real gap may be much wider than r²SCAN's, as it was by 1.5 to 2 eV in our tests of three dioxides.", "With spin–orbit coupling a gap in r²SCAN is usually too narrow, so it needn't be nearer the real one than the gap without.", "r²SCAN can choose the wrong magnetic order, or give one to a crystal that really has none."], "caution": "The crystal's structure or ground state is in some doubt; see the notes after the results.", "values": {"curie_temperature_K": null}, "structure": {"cell": {"a": 6.543, "b": 11.375, "c": 6.544, "beta": 109.7}, "sites": [["K", "2a", 0, 0, 0], ["K", "4g", 0, 0.3426, 0], ["Ba", "4h", 0, 0.1674, 0.5], ["Am", "2d", 0, 0.5, 0.5], ["O", "4i", 0.2881, 0, 0.6928], ["O", "8j", 0.2033, 0.3626, 0.6987]], "relaxed_in": "r²SCAN", "starting_structure": "a guess, made by putting other elements into another crystal's structure, with its cell estimated from like compounds, by learned potentials and a fit to DFT's volumes"}, "ground_state": {"method": "r²SCAN", "program": "dft", "energy_above_hull_meV_per_atom": 0, "magnetic_order": "ferromagnetic", "kind_of_order_is_decided_in_this_method": false}, "notes_on_the_results": {"notes": ["Because of the f moments of Am, none of the figures below is given as a value.", "They are fitted to E = −Σ J e·e over pairs of unit vectors, so a positive J favours parallel spins. There are 5 couplings, out to 8.5 Å, which take in those of longer bonds. They have as many terms as there are energies, so nothing tests the fit. The spins are Am 4.0 μB, by the orders' net moments. Spin–orbit coupling is left out, and the functional describes the f moments of Am badly, so what follows may be far from the truth.", "The chief couplings in meV, each with the first atom's number of such neighbours: Am–Am +0.20 (2 at 6.54 Å), +0.03 (2 at 6.54 Å), +0.22 (4 at 6.56 Å), −0.02 (2 at 7.53 Å), 0.00 (4 at 8.45 Å).", "All of one atom's couplings add up to: Am +1.31 meV.", "In the model this order is stable against every small turn, so no spiral, canting or other order lies lower.", "In a classical Monte Carlo (UppASD) it orders at 3.1 K, against 5.1 K in mean field. The Curie–Weiss temperature is +5.1 K for these classical spins.", "Magnons, by UppASD's linear spin-wave theory without anisotropy: their band is 1.0 meV wide, and the stiffness D of ħω = Dq² is 2.2 meV Å², the geometric mean of three principal values that run from 0.24 to 7.3. That is an exchange stiffness A of 0.02 pJ/m.", "The remaining notes are on the crystal's structure and ground state.", "The ground state's moments on americium are the spins alone, without the orbital moments that spin–orbit coupling brings. The real moments on americium, and their order, may be quite different, or they may vanish.", "The magnetic order is undecided, since the lowest states are too close to rank with confidence.", "The gap depends on the order: in r²SCAN and on the same k-points, another state, with opposed spins and no net moment, has a gap that is 0.10 eV wider."]}, "run_times": {"this_property": ["r²SCAN single point, 8 runs (24 atoms, spin-polarised): from 10 s to 32 s (both of those: 24 k-points) on 16 vCPUs, summing to 3.0 min.", "r²SCAN single point, 2 runs (24 atoms, 18 k-points, spin-polarised): 80 s to 2.0 min each on 4 vCPUs (Intel Xeon).", "UppASD, classical Heisenberg Monte Carlo temperature scan with the model's ground state and spin waves (1 spin and 7 couplings per cell, supercells of some thousands of spins): 22 s on 16 vCPUs (AMD EPYC).", "Together these used 67 vCPU-minutes."]}}